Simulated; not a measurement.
{"formula": "C18H24MgN2O10", "space_group": "P-1", "property": "relaxed structure and formation energy", "method": {"name": "r²SCAN+rVV10", "program": "dft", "known_error": "On molecular and organic crystals with hydrogen in our tests, none with a Hubbard U, it put 14 formation energies 0.1 eV per atom below their measured enthalpies, and made volumes 5% too small, on average. Its competing phases and elements may have used any of our builds. Put on one zero, their energies agreed within 0.13 meV per atom in nine of ten, but about one magnetic run in fifty ended in another state."}, "notes": ["The hull is built from a list of measured and predicted phases of these elements, in the same method. Most of those were relaxed by a learned potential and then loosely by DFT, which in a few left the potential's cell as it was.", "The formation energy leaves out zero-point energy, which matters with so much hydrogen, and in our tests those of compounds rich in N–H bonds lay 0.06 to 0.19 eV per atom below their measured enthalpies.", "The cohesive energy is relative to free atoms, and not to free molecules.", "An organic compound can lie far above the hull and still keep, since its bonds change only over high barriers.", "The groups are judged by their atoms' distances, and leave out bonds to metals.", "A label such as H1 counts that element's sites, in the structure's order.", "The formation energy is relative to N₂ molecules, H₂ molecules, hcp Mg, graphite and O₂ molecules.", "Our list of phases has no other structure of this formula, so none was compared.", "In a crystal of molecules, the gap in r²SCAN+rVV10 was typically 35 to 45% narrower than by G₀W₀ in our tests."], "values": {"formation_energy_eV_per_atom": -0.579, "energy_above_hull_meV_per_atom": 116, "cohesive_energy_eV_per_atom": 4.85, "band_gap_eV": 3.43, "gap_is_direct": false, "least_direct_gap_eV": 3.44, "density_g_per_cm3": 1.49, "volume_Å3_per_atom": 9.15, "magnetic_order": "none", "covalent_groups_of_non_metals_per_formula_unit": {"C9H8NO3": 2, "H2O": 4}, "dimensions_of_bonding": 0, "is_polar": false, "nearest_neighbours_Å": {"H–O": 0.97, "N–H": 1.03, "H–C": 1.08, "C–O": 1.24, "C–C": 1.38, "Mg–O": 2.06}, "neighbours": {"N": "1 H at 1.03 Å and 2 C at 1.35 and 1.40 Å (C–N–C 128°)", "H1": "1 N at 1.03 Å, facing 1 O at 1.72 Å (N–H···O 140°)", "H2, H6 and H11": "1 O at 0.98 to 1.00 Å, facing 1 O at 1.64 to 1.74 Å (O–H···O 158 to 178°)", "H3, H5, H7, H8, H9, H10 and H12": "1 C at 1.08 to 1.09 Å", "H4": "1 O at 0.97 Å, facing 1 O at 1.91 Å (O–H···O 156°)", "Mg": "6 O (4 at 2.06 and 2 at 2.09 Å) [MgO₆ octahedron]", "C1": "1 O at 1.24 Å, 1 N at 1.35 Å and 1 C at 1.50 Å", "C2": "3 H at 1.09 Å and 1 C at 1.50 Å", "C3, C4, C6 and C8": "1 H at 1.08 Å and 2 C at 1.38 to 1.40 Å (C–C–C 119 to 122°)", "C5": "2 C at 1.40 and 1.42 Å and 1 N at 1.40 Å", "C7": "2 O at 1.26 and 1.27 Å (122° apart) and 1 C at 1.50 Å", "C9": "3 C (1 at 1.40, 1 at 1.42 and 1 at 1.50 Å)", "O1 and O5": "1 C at 1.24 to 1.26 Å", "O2 and O4": "2 H at 0.97 to 1.00 Å (108° apart) and 1 Mg at 2.06 to 2.09 Å", "O3": "1 C at 1.27 Å and 1 Mg at 2.06 Å"}, "lowest_mixture_of_other_formulas": [{"formula": "H2O", "space_group": "R-3", "share_of_atoms": 0.327, "formation_energy_eV_per_atom": -1.067, "structure_is_from": "the Materials Project"}, {"formula": "C", "share_of_atoms": 0.327}, {"formula": "NH3·H2O", "space_group": "Pbca", "share_of_atoms": 0.255, "formation_energy_eV_per_atom": -0.675}, {"formula": "Mg(OH)2", "space_group": "P-3m1", "share_of_atoms": 0.091, "formation_energy_eV_per_atom": -1.908, "structure_is_from": "the Materials Project"}], "energy_above_that_mixture_meV_per_atom": 116}, "structure": {"cell": {"a": 6.604, "b": 8.958, "c": 9.526, "alpha": 112.99, "beta": 100.09, "gamma": 94.81}, "sites": [["N", "2i", 0.126, 0.6858, 0.2457], ["H", "2i", 0.0774, 0.7584, 0.1898], ["H", "2i", 0.0827, 0.7501, 0.7746], ["H", "2i", 0.076, 0.121, 0.4675], ["H", "2i", 0.2174, 0.2962, 0.1447], ["H", "2i", 0.2439, 0.3827, 0.9197], ["H", "2i", 0.2569, 0.9009, 0.8079], ["H", "2i", 0.2371, 0.0087, 0.6535], ["H", "2i", 0.2582, 0.5984, 0.9677], ["H", "2i", 0.2941, 0.3195, 0.4128], ["H", "2i", 0.3276, 0.4688, 0.7964], ["H", "2i", 0.3575, 0.1558, 0.1094], ["H", "2i", 0.3327, 0.5897, 0.4551], ["Mg", "1a", 0, 0, 0], ["C", "2i", 0.0024, 0.4527, 0.7818], ["C", "2i", 0.2206, 0.4751, 0.8733], ["C", "2i", 0.2389, 0.1611, 0.5272], ["C", "2i", 0.329, 0.0989, 0.6307], ["C", "2i", 0.3379, 0.7343, 0.3214], ["C", "2i", 0.362, 0.2734, 0.4968], ["C", "2i", 0.3738, 0.9366, 0.193], ["C", "2i", 0.4286, 0.6742, 0.4285], ["C", "2i", 0.4605, 0.8526, 0.2929], ["O", "2i", 0.0542, 0.4418, 0.2639], ["O", "2i", 0.1091, 0.869, 0.8049], ["O", "2i", 0.1805, 0.8989, 0.1279], ["O", "2i", 0.2405, 0.1974, 0.0622], ["O", "2i", 0.4936, 0.0447, 0.1795]], "relaxed_in": "r²SCAN+rVV10", "before_relaxation": {"source": "a measured one from the Crystallography Open Database", "space_group": "P-1", "cell": {"a": 6.727, "b": 9.09, "c": 9.865, "alpha": 111.78, "beta": 102.01, "gamma": 95.57}, "sites": [["N", "2i", 0.1228, 0.6854, 0.2429], ["H", "2i", 0.075, 0.746, 0.196], ["H", "2i", 0.093, 0.773, 0.802], ["H", "2i", 0.1004, 0.1228, 0.4755], ["H", "2i", 0.22, 0.284, 0.133], ["H", "2i", 0.2368, 0.3842, 0.9072], ["H", "2i", 0.244, 0.898, 0.818], ["H", "2i", 0.2528, 0.0138, 0.6417], ["H", "2i", 0.2619, 0.576, 0.964], ["H", "2i", 0.3015, 0.321, 0.4384], ["H", "2i", 0.3169, 0.473, 0.8102], ["H", "2i", 0.348, 0.162, 0.114], ["H", "2i", 0.3485, 0.5933, 0.4385], ["Mg", "1a", 0, 0, 0], ["C", "2i", 0.0044, 0.4533, 0.7876], ["C", "2i", 0.2241, 0.4734, 0.8748], ["C", "2i", 0.2432, 0.1587, 0.5274], ["C", "2i", 0.3349, 0.0945, 0.6265], ["C", "2i", 0.3362, 0.7347, 0.3186], ["C", "2i", 0.363, 0.2756, 0.5055], ["C", "2i", 0.3694, 0.9405, 0.1972], ["C", "2i", 0.4291, 0.6723, 0.4203], ["C", "2i", 0.4569, 0.8556, 0.2955], ["O", "2i", 0.0537, 0.4397, 0.2522], ["O", "2i", 0.1158, 0.8742, 0.8207], ["O", "2i", 0.176, 0.9059, 0.1352], ["O", "2i", 0.2395, 0.1986, 0.0662], ["O", "2i", 0.4913, 0.0441, 0.183]]}}, "measured": ["Measured at 200 K: a = 6.727 Å, b = 9.090 Å, c = 9.865 Å, α = 111.78°, β = 102.01° and γ = 95.57° (Inorganic Chemistry, 2013; COD 4336132). The relaxed volume is 6.4% smaller. In the measured cell, the relaxed fractional coordinates put every atom but H within 0.15 Å of its measured place, and every H within 0.27 Å. A measured place of H is often rough, above all where it was found with X-rays, which hardly see H and put it too near the atom that it is bonded to."], "notes_on_the_results": {"notes": ["DFT reaches this structure both by itself and after a learned potential has taken the relaxation's first steps. No distortion of lower symmetry was looked for, except any that an order of spins or orbitals brings, so the crystal may be unstable against one.", "Its volume ends 6% smaller than in the measured structure from which it began. The calculation leaves out thermal and zero-point expansion.", "The strongest bonds, judged by their lengths, form separate MgC₁₈O₁₀N₂H₂₄ groups, and the shortest contact between those is H–O at 1.65 Å. Between atoms other than H it is O–O at 2.63 Å.", "No moments survive from a start with parallel spins.", "The band gap is indirect, from the zone-boundary point k = (0, 0.5, 0) to a point near k = (0.06, 0.2, 0.3). At their nearest, the two edges' k-points lie 0.25 Å⁻¹ apart. The least direct gap lies at a point near k = (0.01, 0.27, 0.31). Here k is in the reciprocal axes of the conventional cell."]}, "run_times": {"relaxation_and_ground_state": ["The learned potential PET-MAD, first guess at the structure, which DFT may not use (55 atoms): 46 s on 4 vCPUs (AMD EPYC).", "r²SCAN+rVV10 single point, 2 runs (55 atoms, 24 k-points, spin-polarised): 11 to 12 s each on 16 vCPUs (AMD EPYC).", "r²SCAN+rVV10 relaxation, 4 runs (55 atoms): from 20 s (36 k-points, 2 steps) to 40 s (24 k-points, 14 steps) on 16 vCPUs, summing to 1.8 min.", "r²SCAN+rVV10 single point with band energies, 2 runs (55 atoms, 36 k-points): 22 s (bands at 91 k-points) and 22 s (bands at 63 k-points) on 16 vCPUs (AMD EPYC).", "Together these used 50 vCPU-minutes."]}}